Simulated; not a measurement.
{"title": "C₂H₄(g) → C₂H₄*, at the two atoms of one dimer (bare Ge and bare Ge) on otherwise Cl-covered Si(001)-2×1", "sort": "addition to dangling bonds", "process": "epitaxy on Si from the vapour, or its doping, pretreatment or contamination", "equation": "C₂H₄(g) → C₂H₄*", "surface": "Cl-covered Si(001)-2×1: rows of dimers, eight to a cell. Each dangling bond bears Cl, except at the reacting site. The site is the two atoms of one dimer (Ge and Ge), which are bare. What it costs to uncover a site isn't counted. In the equation, * marks a group on the surface.", "molecules": ["ethylene"], "series": [{"series": "addition to dangling bonds, as the reaction changes (crystal: Si; face: (001)-2×1; cover of the other sites: Cl; at the two atoms of one dimer (bare Ge and bare Ge))", "what_changes": "the reaction", "here": "C₂H₄(g) → C₂H₄*"}, {"series": "addition to dangling bonds, as the cover of the other sites changes (reaction: C₂H₄(g) → C₂H₄*; crystal: Si; face: (001)-2×1; at the two atoms of one dimer (bare Ge and bare Ge))", "what_changes": "the cover of the other sites", "here": "Cl"}, {"series": "addition to dangling bonds, as the site's atoms change (reaction: C₂H₄(g) → C₂H₄*; crystal: Si; face: (001)-2×1; cover of the other sites: Cl; site: the two atoms of one dimer)", "what_changes": "the site's atoms", "here": "at the two atoms of one dimer (bare Ge and bare Ge)"}], "method": {"slab": "The slab has 7 atomic layers, and was built at the bulk's r²SCAN+rVV10 lattice constants. Its lowest two layers are held, as is the underside's ending of H. The top's reconstruction and cover were chosen, and weren't tested against others. For this record DFT relaxed all but the 64 held atoms of the slab's 158 (Ge₂Si₁₁₀H₃₂Cl₁₄), in a periodic cell of 15.37 by 15.37 Å at 90° (2.36 nm²) that is 25 Å high.", "dft": "Plane-wave PAW DFT in our DFT code, with a cutoff of 510 eV (around which the plane waves fade out), the single k-point (0.25, 0.25), Gaussian smearing of 0.02 eV and a dipole correction. Each gas is one molecule in a box, at the same cutoff. Structures were converged on r²SCAN+rVV10's own forces, to 0.03 eV/Å unless a doubt says otherwise, by our optimiser, in which a learned potential only chooses the next point. Each energy is then a single point with a search for lower electronic states, magnetic ones included. The values in HSE06-D3(BJ), rev-vdW-DF2, RPBE and ωB97M-V are such single points on r²SCAN+rVV10's structures, and not those methods' own minima or saddles. RPBE has no dispersion term, so can put a state that dispersion binds, as it does a large adsorbed molecule, far too high.", "search": "Paths were searched with the potential PET-MAD (PET-MAD-S 1.6, learned from r²SCAN without spin), with D3(BJ) added. From 1 choice of reacting atoms it relaxed 98 poses with the bonds half made, tried to climb from 6 of them to saddles, and drove the bonds from 10 other starts, and found 12 paths, repeats included. One of the lowest paths was then tried in DFT. Each saddle has a negative curvature in DFT, and was followed down on both sides. A lower path, or another reaction altogether, may exist. Any barrier between the gas and the path's start wasn't searched for in DFT.", "clusters": "A value “on a cluster” is the slab's in ωB97M-V, plus the named method's less ωB97M-V's on C2H16Ge2Si7, which is cut from each structure around the reacting atoms, with H on its 12 cut bonds. A gas is its own cluster. Those runs are our DFT code's, all-electron and scalar-relativistic, with the functionals in x2c-TZVPPall with added diffuse functions, and with no counterpoise correction. CCSD(T) is on restricted Hartree–Fock orbitals, with a frozen core and frozen natural orbitals, in x2c-TZVPPall, and MP2 adds the step to x2c-QZVPPall with diffuse functions, without extrapolating. Whatever the cluster leaves out, such as most of a molecule's binding by dispersion, stays the hybrid's. As a test of the cut, the change from r²SCAN+rVV10 to ωB97M-V in the barrier differs by 0.01 eV between cluster and slab, or 3% of that value.", "zero_point_terms": "They are harmonic, from the vibrations of 12 atoms at and around the reacting bonds, with all the others held. Each is for r²SCAN+rVV10's own states, and needn't suit a method whose value is between others.", "warnings": "The optimiser's points go through the program's interface for dynamics, which can warn of a trajectory's energy whenever the search jumps to an unrelated structure. A real change of electronic state at a given structure shows against its single point, and is then listed as a doubt."}, "known_errors": ["This sort of step missed our check against measurements. Against the measured activation energy of acetylene's sticking on Si(001), with zero-point terms added and the lowest of our mechanisms, r²SCAN+rVV10 was 0.50 eV too low (311% of its size). On the same structures the error was 0.48 eV (302%) in HSE06-D3(BJ), 0.41 eV (255%) in rev-vdW-DF2, 0.01 eV (6%) in RPBE. An apparent activation energy of sticking is only a rough measure of the saddle's energy from the gas.", "In 94 random steps of this kind, a second search with two to four times the tries found a path more than 0.1 eV lower, or one with no barrier, in 6, where barriers averaged 1.0 eV. Six slower ones hadn't ended, and neither search can find a mechanism that wasn't among its routes.", "On our structures, mostly of non-metals, VASP's single points repeated 133 of r²SCAN+rVV10's barriers to 0.008 eV on average (1% of their mean size), and 159 reaction energies to 0.012 eV (1%). A finer k-mesh moved such values by under 0.01 eV on average (under 1%), and by 0.17 eV at most.", "Energies are electronic ones, extrapolated to no smearing, with no zero-point, thermal or entropy terms and no spin–orbit coupling. They hold for this slab and coverage, and the slab's size wasn't varied for this case."], "reacting_bonds": {"site_and_mechanism": "one C atom bonds to each site", "bonds_to_form": ["C159–Ge11", "C160–Ge12"]}, "outcome": "One saddle was found on the path.", "values": [{"quantity": "barrier", "definition": "The energy of the saddle less that of the path's start.", "eV": {"r²SCAN+rVV10": 0.27, "CCSD(T) on a cluster": 0.4, "HSE06-D3(BJ)": 0.31, "rev-vdW-DF2": 0.29, "RPBE": 0.2, "ωB97M-V": 0.52}, "agreement": "The slab's 4 methods with dispersion span 0.25 eV, or 93% of r²SCAN+rVV10's value.", "zero_point_term_to_add_eV": {"r²SCAN+rVV10": -0.02}}, {"quantity": "saddle's energy from the gas", "definition": "The energy of the saddle less that of the reactants apart. It's negative where the saddle lies below the gas's level.", "eV": {"r²SCAN+rVV10": -0.73, "CCSD(T) on a cluster": -0.57, "HSE06-D3(BJ)": -0.71, "rev-vdW-DF2": -0.6, "RPBE": 0.0, "ωB97M-V": -0.53}, "agreement": "The slab's 4 methods with dispersion agree on the sign, and span 0.20 eV, or 27% of r²SCAN+rVV10's value.", "zero_point_term_to_add_eV": {"r²SCAN+rVV10": 0.06}}, {"quantity": "reverse barrier", "definition": "The energy of the saddle less that of the path's end.", "eV": {"r²SCAN+rVV10": 1.04, "CCSD(T) on a cluster": 1.18, "HSE06-D3(BJ)": 1.11, "rev-vdW-DF2": 0.83, "RPBE": 0.86, "ωB97M-V": 1.23}, "agreement": "The slab's 4 methods with dispersion span 0.40 eV, or 38% of r²SCAN+rVV10's value.", "zero_point_term_to_add_eV": {"r²SCAN+rVV10": -0.05}}, {"quantity": "adsorption energy", "definition": "The energy of the path's start less that of the reactants apart. It's negative where the gas binds, before it reacts. Only places near the reacting sites were searched.", "eV": {"r²SCAN+rVV10": -1.0, "CCSD(T) on a cluster": -0.97, "HSE06-D3(BJ)": -1.02, "rev-vdW-DF2": -0.89, "RPBE": -0.19, "ωB97M-V": -1.05}, "agreement": "The slab's 4 methods with dispersion agree on the sign, and span 0.16 eV, or 16% of r²SCAN+rVV10's value. RPBE, without dispersion, has the same sign as r²SCAN+rVV10.", "zero_point_term_to_add_eV": {"r²SCAN+rVV10": 0.08}}, {"quantity": "reaction energy", "definition": "The energy of the path's end less that of the reactants apart. It's negative where the step releases energy. The product is the minimum in which this path ends, and may not be the lowest.", "eV": {"r²SCAN+rVV10": -1.77, "CCSD(T) on a cluster": -1.75, "HSE06-D3(BJ)": -1.81, "rev-vdW-DF2": -1.43, "RPBE": -0.86, "ωB97M-V": -1.76}, "agreement": "The slab's 4 methods with dispersion agree on the sign, and span 0.38 eV, or 21% of r²SCAN+rVV10's value. RPBE, without dispersion, has the same sign as r²SCAN+rVV10.", "zero_point_term_to_add_eV": {"r²SCAN+rVV10": 0.11}}], "rate_constants": {"about": "log₁₀ of rates in s⁻¹ over one saddle at one site, by harmonic transition-state theory. Each takes its method's energies, and r²SCAN+rVV10's quantum vibrations of the atoms that the zero-point terms cover, with those under 50 cm⁻¹ raised to that. The spread is that of the methods with dispersion. It isn't the whole error, since tunnelling, other paths, anharmonic motion and the other atoms' entropy are left out. None is given where a barrier is too low for the theory, or from a molecule that the method binds by under 3kT. They haven't been checked against measurements, and aren't rates of growth or etching.", "tables": [{"of": "From the gas over the saddle. It's for a free site and an ideal gas at 1 Torr, and holds while adsorbed molecules mostly desorb again. None is given where they would mostly fill the site.", "rates": [{"celsius": 400, "log10_per_second": {"r²SCAN+rVV10": null, "CCSD(T) on a cluster": null, "HSE06-D3(BJ)": null, "rev-vdW-DF2": null, "RPBE": 0.8, "ωB97M-V": 4.8}}, {"celsius": 600, "log10_per_second": {"r²SCAN+rVV10": null, "CCSD(T) on a cluster": 4.3, "HSE06-D3(BJ)": null, "rev-vdW-DF2": 4.5, "RPBE": 1.0, "ωB97M-V": 4.1}}, {"celsius": 800, "log10_per_second": {"r²SCAN+rVV10": 4.6, "CCSD(T) on a cluster": 3.9, "HSE06-D3(BJ)": 4.5, "rev-vdW-DF2": 4.0, "RPBE": 1.2, "ωB97M-V": 3.7}, "spread_in_decades": 0.9}, {"celsius": 1000, "log10_per_second": {"r²SCAN+rVV10": 4.2, "CCSD(T) on a cluster": 3.6, "HSE06-D3(BJ)": 4.2, "rev-vdW-DF2": 3.7, "RPBE": 1.3, "ωB97M-V": 3.5}, "spread_in_decades": 0.7}]}, {"of": "From the path's start over the saddle. The molecule can desorb instead, so this doesn't rank gases by how readily they react.", "rates": [{"celsius": 400, "log10_per_second": {"r²SCAN+rVV10": 10.5, "CCSD(T) on a cluster": 9.6, "HSE06-D3(BJ)": 10.2, "rev-vdW-DF2": 10.4, "RPBE": null, "ωB97M-V": 8.6}, "spread_in_decades": 1.9}, {"celsius": 600, "log10_per_second": {"r²SCAN+rVV10": 10.9, "CCSD(T) on a cluster": 10.2, "HSE06-D3(BJ)": 10.7, "rev-vdW-DF2": 10.8, "RPBE": null, "ωB97M-V": 9.5}, "spread_in_decades": 1.4}, {"celsius": 800, "log10_per_second": {"r²SCAN+rVV10": 11.2, "CCSD(T) on a cluster": 10.6, "HSE06-D3(BJ)": 11.0, "rev-vdW-DF2": 11.1, "RPBE": null, "ωB97M-V": 10.1}, "spread_in_decades": 1.1}, {"celsius": 1000, "log10_per_second": {"r²SCAN+rVV10": 11.4, "CCSD(T) on a cluster": 10.9, "HSE06-D3(BJ)": 11.3, "rev-vdW-DF2": 11.4, "RPBE": null, "ωB97M-V": 10.4}, "spread_in_decades": 1.0}]}, {"of": "Backwards from the path's end over the saddle.", "rates": [{"celsius": 400, "log10_per_second": {"r²SCAN+rVV10": 5.9, "CCSD(T) on a cluster": 4.8, "HSE06-D3(BJ)": 5.4, "rev-vdW-DF2": 7.4, "RPBE": 7.2, "ωB97M-V": 4.5}, "spread_in_decades": 2.9}, {"celsius": 600, "log10_per_second": {"r²SCAN+rVV10": 7.7, "CCSD(T) on a cluster": 6.9, "HSE06-D3(BJ)": 7.3, "rev-vdW-DF2": 8.9, "RPBE": 8.7, "ωB97M-V": 6.6}, "spread_in_decades": 2.3}, {"celsius": 800, "log10_per_second": {"r²SCAN+rVV10": 8.8, "CCSD(T) on a cluster": 8.1, "HSE06-D3(BJ)": 8.5, "rev-vdW-DF2": 9.8, "RPBE": 9.6, "ωB97M-V": 7.9}, "spread_in_decades": 1.9}, {"celsius": 1000, "log10_per_second": {"r²SCAN+rVV10": 9.5, "CCSD(T) on a cluster": 9.0, "HSE06-D3(BJ)": 9.3, "rev-vdW-DF2": 10.4, "RPBE": 10.3, "ωB97M-V": 8.8}, "spread_in_decades": 1.6}]}]}, "states": {"about": "All of these are r²SCAN+rVV10's, unless a key names another method. An atom's number is its place in the cell, and a bonded neighbour is any atom within about 1.3 times the sum of the covalent radii, which at a saddle can be a mere contact. Energies count from the surface before the step, with any arriving gas far away. An imaginary wavenumber is from DFT's curvature along a direction that the optimiser's model gave, so its size is a lower limit. Stiff vibrations are the harmonic ones above 1300 cm⁻¹, of the atoms around the reacting bonds alone. Bader's charges are left out where their basins were doubtful, and on a slab with covalent bonds between like atoms, where their signs can mislead. Löwdin's are on another scale, and are too positive by the electrons that their orbitals miss, as their mean shows. A slab's gap and edges are those of the whole thin slab at its k-points, surface states and underside included, so they aren't the material's own. Those points omit Γ, so they can overstate even the slab's gap, and serve only to compare states. Where a molecule has no bound empty level, its LUMO is a state of its box. The dipole is the whole cell's, and is positive where its positive end is on top.", "in_order": [{"state": "the surface before the step", "is": "a minimum", "bonded_neighbours_Å": {"Ge11": "Si27 2.48, Si23 2.48, Ge12 2.48", "Ge12": "Si28 2.38, Si24 2.39, Ge11 2.48"}, "loewdin_charges_e": {"Ge11": -0.08, "Ge12": 0.21, "mean of all atoms": 0.04}, "gap_eV": {"r²SCAN+rVV10": 1.22, "HSE06-D3(BJ)": 1.66}, "band_edges_from_the_vacuum_eV": {"r²SCAN+rVV10": {"highest_filled": -6.21, "lowest_empty": -4.99}, "HSE06-D3(BJ)": {"highest_filled": -6.49, "lowest_empty": -4.83}}, "dipole_e_Å": -1.11}, {"state": "the arriving gas", "is": "a molecule of C₂H₄", "stiff_vibrations_per_cm": [1384, 1472, 1683, 3119, 3139, 3196, 3226], "bonded_neighbours_Å": {"C159": "H161 1.08, H162 1.08, C160 1.32", "C160": "H164 1.08, H163 1.08, C159 1.32"}, "loewdin_charges_e": {"C159": -0.29, "C160": -0.29, "mean of all atoms": 0.04}, "homo_lumo_gap_eV": {"r²SCAN+rVV10": 6.24, "HSE06-D3(BJ)": 7.1}}, {"state": "the path's start", "is": "a minimum", "energy_eV": -1.0, "lengths_Å": {"C159–Ge11": 3.41, "C160–Ge12": 2.39}, "stiff_vibrations_per_cm": [1315, 1447, 1558, 3120, 3128, 3213, 3237], "bonded_neighbours_Å": {"Ge11": "Si27 2.47, Si23 2.47, Ge12 2.62", "Ge12": "C159 2.31, C160 2.39, Si28 2.41, Si24 2.41, Ge11 2.62", "C159": "H162 1.08, H161 1.08, C160 1.37, Ge12 2.31", "C160": "H163 1.08, H164 1.08, C159 1.37, Ge12 2.39"}, "loewdin_charges_e": {"Ge11": -0.12, "Ge12": 0.2, "C159": -0.24, "C160": -0.23, "mean of all atoms": 0.04}, "gap_eV": {"r²SCAN+rVV10": 1.66, "HSE06-D3(BJ)": 2.07}, "dipole_e_Å": -0.8, "other_bonds_since_the_reactants": "Ge12–C159 formed"}, {"state": "the saddle", "is": "a saddle", "energy_eV": -0.73, "lengths_Å": {"C159–Ge11": 2.86, "C160–Ge12": 2.16}, "imaginary_wavenumber_per_cm": 150, "stiff_vibrations_per_cm": [1445, 1516, 3104, 3132, 3195, 3237], "bonded_neighbours_Å": {"Ge11": "Si27 2.44, Si23 2.44, Ge12 2.54", "Ge12": "C160 2.16, Si28 2.40, Si24 2.40, Ge11 2.54", "C159": "H161 1.08, H162 1.08, C160 1.40", "C160": "H163 1.09, H164 1.09, C159 1.40, Ge12 2.16"}, "loewdin_charges_e": {"Ge11": -0.15, "Ge12": 0.23, "C159": -0.16, "C160": -0.39, "mean of all atoms": 0.04}, "gap_eV": {"r²SCAN+rVV10": 1.34, "HSE06-D3(BJ)": 1.72}, "dipole_e_Å": -0.76}, {"state": "the path's end", "is": "a minimum", "energy_eV": -1.77, "lengths_Å": {"C159–Ge11": 2.02, "C160–Ge12": 2.02}, "stiff_vibrations_per_cm": [1436, 1446, 3062, 3072, 3120, 3139], "bonded_neighbours_Å": {"Ge11": "C159 2.02, Si23 2.38, Si27 2.38, Ge12 2.46", "Ge12": "C160 2.02, Si24 2.38, Si28 2.38, Ge11 2.46", "C159": "H161 1.09, H162 1.09, C160 1.54, Ge11 2.02", "C160": "H163 1.09, H164 1.09, C159 1.54, Ge12 2.02"}, "loewdin_charges_e": {"Ge11": 0.18, "Ge12": 0.18, "C159": -0.44, "C160": -0.44, "mean of all atoms": 0.04}, "gap_eV": {"r²SCAN+rVV10": 1.84, "HSE06-D3(BJ)": 2.29}, "dipole_e_Å": -0.9}]}, "structures": {"about": "Positions in Å of the reacting groups and the atoms that hold them, with the vacuum along +z. The slab is periodic in its plane, so two bonded atoms may be printed a cell apart. The minima and saddles are r²SCAN+rVV10's.", "the path's start": "Ge11 8.08 7.69 15.45; Ge12 10.63 7.69 14.90; Si23 7.79 5.86 13.80; Si24 11.42 5.74 13.74; Si27 7.79 9.52 13.80; Si28 11.42 9.64 13.74; C159 11.01 7.69 17.18; C160 12.27 7.69 16.64; H161 10.53 6.76 17.47; H162 10.53 8.62 17.47; H163 12.81 6.76 16.48; H164 12.81 8.61 16.48", "the saddle": "Ge11 8.19 7.69 15.32; Ge12 10.70 7.69 14.90; Si23 7.78 5.83 13.79; Si24 11.44 5.72 13.73; Si27 7.78 9.55 13.80; Si28 11.44 9.65 13.73; C159 10.11 7.69 17.44; C160 11.42 7.69 16.93; H161 9.62 6.77 17.71; H162 9.62 8.61 17.71; H163 11.98 6.76 16.99; H164 11.99 8.61 16.99", "the path's end": "Ge11 8.38 7.69 15.00; Ge12 10.84 7.69 15.00; Si23 7.76 5.74 13.78; Si24 11.46 5.74 13.77; Si27 7.76 9.63 13.78; Si28 11.46 9.63 13.77; C159 8.84 7.69 16.96; C160 10.38 7.69 16.96; H161 8.42 6.80 17.43; H162 8.42 8.57 17.43; H163 10.81 6.80 17.43; H164 10.81 8.57 17.43"}, "run_times": ["relaxations with the learned potential PET-MAD and D3(BJ) (158 atoms): 41 s on 8 vCPUs (Intel Xeon).", "search for the step's paths with the learned potential PET-MAD and D3(BJ) (164 atoms): 1,427 s on 16 vCPUs (Intel Xeon).", "r²SCAN+rVV10 relaxation in our DFT code, with the learned potential PET-MAD choosing the steps, 3 runs (158 to 164 atoms): 70 to 192 s each on 16 vCPUs (AMD EPYC, Intel Xeon).", "r²SCAN+rVV10 single point in our DFT code, with a search for lower electronic states, 6 runs (158 to 164 atoms): 105 to 570 s each on 16 vCPUs (AMD EPYC, Intel Xeon).", "r²SCAN+rVV10 relaxation of a molecule in our DFT code, with the learned potential PET-MAD choosing the steps (6 atoms): 15 s on 8 vCPUs (AMD EPYC).", "r²SCAN+rVV10 single point of a molecule in our DFT code, with a search for lower electronic states (6 atoms): 28 s on 8 vCPUs (AMD EPYC).", "r²SCAN+rVV10 search for saddles and their ends in our DFT code, with the learned potential PET-MAD choosing the steps (164 atoms): 514 s on 16 vCPUs (AMD EPYC).", "rev-vdW-DF2 single point of a molecule in our DFT code, with a search for lower electronic states (6 atoms): 9 s on 8 vCPUs (AMD EPYC).", "RPBE single point of a molecule in our DFT code, with a search for lower electronic states (6 atoms): 5 s on 8 vCPUs (AMD EPYC).", "HSE06-D3(BJ) single point of a molecule in our DFT code, with a search for lower electronic states (6 atoms): 13 s on 8 vCPUs (AMD EPYC).", "ωB97M-V single point of a molecule in our DFT code, with a search for lower electronic states (6 atoms): 30 s on 8 vCPUs (AMD EPYC).", "rev-vdW-DF2 single point in our DFT code, with a search for lower electronic states (158 atoms): 231 s on 16 vCPUs (Intel Xeon).", "RPBE single point in our DFT code, with a search for lower electronic states (158 atoms): 85 s on 16 vCPUs (Intel Xeon).", "HSE06-D3(BJ) single point in our DFT code, with a search for lower electronic states (158 atoms): 1,180 s on 16 vCPUs (Intel Xeon).", "a run of our DFT code that needed more memory, 2 runs (158 to 164 atoms): 1,182 to 1,528 s each on 16 vCPUs (Intel Xeon).", "ωB97M-V single point in our DFT code, with a search for lower electronic states (158 atoms): 1,404 s on 32 vCPUs (AMD EPYC).", "rev-vdW-DF2 single points on 3 structures in our DFT code, with a search for lower electronic states (164 atoms): 591 s on 16 vCPUs (Intel Xeon).", "RPBE single points on 3 structures in our DFT code, with a search for lower electronic states (164 atoms): 241 s on 16 vCPUs (AMD EPYC).", "HSE06-D3(BJ) single points on 3 structures in our DFT code, with a search for lower electronic states (164 atoms): 2,798 s on 16 vCPUs (Intel Xeon).", "ωB97M-V single points on 3 structures in our DFT code, with a search for lower electronic states (164 atoms): 12,232 s on 32 vCPUs (Intel Xeon).", "r²SCAN+rVV10 force constants by finite differences in our DFT code, 4 runs (158 to 164 atoms): 1,055 to 1,838 s each on 16 vCPUs (AMD EPYC, AMD EPYC 9755, Intel Xeon).", "r²SCAN+rVV10 force constants by finite differences in our DFT code (6 atoms): 66 s on 8 vCPUs (AMD EPYC).", "single points of a molecule or a capped cluster in HSE06-D3(BJ), ωB97M-V, r²SCAN+rVV10, in a triple-zeta basis, in our DFT code, 5 runs (6 to 27 atoms): 3 to 57 s each on 8 vCPUs (AMD EPYC).", "CCSD(T) of a molecule or a capped cluster in a triple-zeta basis, with MP2 in a quadruple-zeta one, in our DFT code, 4 runs (21 to 27 atoms): 114 to 286 s each on 32 vCPUs (AMD EPYC).", "CCSD(T) of a molecule or a capped cluster in a triple-zeta basis, with MP2 in a quadruple-zeta one, in our DFT code (6 atoms): 5 s on 8 vCPUs (AMD EPYC)."]}